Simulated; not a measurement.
{"formula": "Na2AsS3", "space_group": "C2/m", "property": "relaxed structure and formation energy", "method": {"name": "r²SCAN", "program": "dft", "known_error": "On compounds other than oxides and halides in our tests, it missed measured formation enthalpies by 0.06 eV per atom and volumes by 1.6% on average. Its competing phases and elements may have used any of our builds. Put on one zero, their energies agreed within 0.13 meV per atom in nine of ten, but about one magnetic run in fifty ended in another state."}, "notes": ["A learned potential took the relaxation's first steps, and DFT finished it. No distortion of lower symmetry was looked for, except any that an order of spins or orbitals brings, so the crystal may be unstable against one.", "The hull is built from a list of measured and predicted phases of these elements, in the same method. Most of those were relaxed by a learned potential and then loosely by DFT, which in a few left the potential's cell as it was.", "A label such as Na1 counts that element's sites, in the structure's order.", "Our list of phases has no other structure of this formula, so none was compared.", "The gap in r²SCAN is typically 20 to 30% too narrow, by our tests."], "structure": {"cell": {"a": 6.803, "b": 11.418, "c": 7.703, "beta": 106.31}, "sites": [["Na", "4g", 0, 0.1625, 0], ["Na", "4h", 0, 0.3146, 0.5], ["As", "4i", 0.4427, 0, 0.8321], ["S", "4i", 0.2834, 0, 0.2562], ["S", "8j", 0.2307, 0.3409, 0.2369]], "relaxed_in": "r²SCAN", "before_relaxation": {"source": "a calculated one, made by putting other elements into a structure from the Materials Project or the Crystallography Open Database and relaxing it with the learned potential PET-OMat", "space_group": "C2/m", "cell": {"a": 6.911, "b": 11.582, "c": 7.808, "beta": 106.31}, "sites": [["Na", "4g", 0, 0.163, 0], ["Na", "4h", 0, 0.3152, 0.5], ["As", "4i", 0.4428, 0, 0.832], ["S", "4i", 0.2849, 0, 0.2559], ["S", "8j", 0.2286, 0.3411, 0.2363]]}}, "values": {"formation_energy_eV_per_atom": -0.845, "energy_above_hull_meV_per_atom": 11, "cohesive_energy_eV_per_atom": 3.16, "band_gap_eV": 2.31, "gap_is_direct": false, "least_direct_gap_eV": 2.48, "density_g_per_cm3": 2.51, "volume_Å3_per_atom": 23.93, "magnetic_order": "none", "dimensions_of_bonding": 3, "is_polar": false, "nearest_neighbours_Å": {"As–S": 2.15, "Na–S": 2.89}, "neighbours": {"Na1": "6 S (2 at 2.89, 2 at 2.93 and 2 at 2.99 Å) [NaS₆ octahedron, angles 83 to 103°]", "Na2": "6 S (2 at 2.91, 2 at 2.92 and 2 at 2.94 Å) [NaS₆ octahedron, angles 76 to 105°]", "As": "3 S (2 at 2.15 and 1 at 2.16 Å) and 1 As at 2.48 Å", "S1": "1 As at 2.16 Å and 4 Na (2 at 2.94 and 2 at 2.99 Å)", "S2": "1 As at 2.15 Å and 4 Na at 2.89 to 2.93 Å"}, "shortest_distances_of_other_pairs_Å": {"Na–Na": 3.71}, "lowest_mixture_of_other_formulas": [{"formula": "Na3AsS4", "space_group": "P-42_1c", "share_of_atoms": 0.667, "formation_energy_eV_per_atom": -0.925, "structure_is_by_analogy": true}, {"formula": "NaAsS2", "space_group": "P2_1/c", "share_of_atoms": 0.333, "formation_energy_eV_per_atom": -0.716, "structure_is_from": "the Materials Project"}], "energy_above_that_mixture_meV_per_atom": 11}, "notes_on_the_results": {"notes": ["Through its 6 S, Na1 shares edges with 7 Na, and corners with 4 Na (Na–S–Na 170 to 171°) and 6 As. Through its 6 S, Na2 shares edges with 7 Na and 2 As, and corners with 4 Na (Na–S–Na 170 to 171°) and 2 As. Through its 3 S, As shares edges with 2 Na, and corners with 8 Na.", "The formation energy is relative to bcc Na, black As (not its usual form) and orthorhombic S₈.", "The relaxed crystal is itself among the listed phases, one built by analogy with a form of Na₂PS₃.", "No moments survive from a start with parallel spins.", "The band gap is indirect, from the zone-boundary point k = (0, 1, 0) to the zone-boundary point k = (0, 0, 0.5). The least direct gap lies at a point near k = (0.3, 1, −0.03). Here k is in the reciprocal axes of the conventional cell."]}, "run_times": {"relaxation_and_ground_state": ["The learned potential PET-MAD, first guess at the structure, which DFT may not use (12 atoms): 14 s on 4 vCPUs (AMD EPYC).", "r²SCAN single point, 2 runs (12 atoms): 18 s (32 k-points, spin-polarised) and 28 s (180 k-points) on 4 vCPUs (Intel Xeon).", "r²SCAN relaxation (12 atoms, 32 k-points, 5 steps): 28 s on 4 vCPUs (Intel Xeon Platinum 8259CL).", "r²SCAN single point with band energies (12 atoms, 32 k-points, bands at 84 k-points): 6 s on 16 vCPUs (Intel Xeon).", "r²SCAN single point with band energies, 2 runs (12 atoms, 32 k-points): 17 s (bands at 11 k-points) and 24 s (bands at 32 k-points) on 4 vCPUs (Intel Xeon).", "Together these used 10 vCPU-minutes."]}}